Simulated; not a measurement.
{"material": "amorphous SiO₂/largely crystalline HfO₂ with an oxide layer of 75% Be and 25% Ti", "family": "dipole layers between amorphous silica and largely crystalline hafnia", "design": {"dopant": "Ti", "codopant": "Be", "share": 75}, "added_cations_1e14_per_cm2": {"Be": 5.44, "Ti": 1.81}, "method": "Learned potentials made this structure. NEP89 quenched the two films, and PET-MAD relaxed them, and then, with every mass set to 25 u, melted the middle of the stack at 5000 K, held it at 3200 K for 4.5 ps, cooled it to 1400 K in 9 ps and then to 100 K, and relaxed it. r²SCAN at 500 eV (PAW, Γ point, dipole correction) then relaxed it for up to 12 steps, towards 0.12 eV/Å. Atoms tagged 0 stayed where the potentials put them, and those tagged 2 moved as one body. The undoped stacks' and crystalline oxides' values were calculated beforehand in the DFT code, with the same PAW files. A threshold shift is the vacuum step of a blank, which is the same stack with a layer of HfO₂, less this stack's.", "check_against_measurements": "This method missed its check: for six elements, differences between mean shifts were 0.32 V off, where 0.25 was allowed and predicting no change gives 0.44. That supports a large change's direction, and not its size. The other quantities are unchecked. No measured shift was compared for Be. Measured with Ti alone, in other stacks: about +0.25 V for 1 nm of its oxide (Maeng et al., Applied Physics Letters 96, 082905, 2010).", "limits": "There is no silicon channel, gate metal or fixed charge, and the layer was put at the interface by hand. The potentials have no explicit long-range electrostatics. PET-MAD's energies favour large dipoles more than r²SCAN's do, so it probably exaggerates differences between layers. The slab's free faces can set its gap. The melt's height is fixed by an assumed volume for each oxide, which the added thickness mostly repeats.", "note": "This is one small glass. Its step scatters from glass to glass by 0.6 to 1.2 V, depending on the layer, so only the mean of many is a prediction. A state's shares are as the DFT code divides it among the atoms, and another division would give other shares.", "zero_of_the_shifts": "The blank only adds HfO₂ to HfO₂, which should shift nothing, yet its vacuum step lies 0.26 ± 0.05 V from that of the stack with no layer, for an unknown cause. So the zero of these shifts is unsure by about that much, and those from the blank were mostly more negative than the measured ones.", "threshold_shift_of_all_cells_V": {"mean": 0.125, "standard_error": 0.074, "cells": 128, "mean_from_the_stack_with_no_layer": 0.389}, "r2SCAN": {"vacuum_step_hafnia_less_silica_eV": -1.651, "slab_gap_eV": 3.281, "highest_filled_state_shares": {"Si": 0.03, "O": 0.94, "Hf": 0.02, "Ti": 0.0, "Be": 0.01}, "lowest_empty_state_shares": {"Si": 0.01, "O": 0.19, "Hf": 0.02, "Ti": 0.77, "Be": 0.0}, "threshold_shift_V": 0.278, "largest_force_left_eV_per_angstrom": 0.094, "dopants": {"Be": {"effective_coordination_number": 3.37, "oxygen_bond_angstrom": 1.597, "share_of_its_oxygens_on_Si": 0.33, "share_of_its_oxygens_on_Hf": 0.89}, "Ti": {"effective_coordination_number": 4.05, "oxygen_bond_angstrom": 1.855, "share_of_its_oxygens_on_Si": 0.62, "share_of_its_oxygens_on_Hf": 0.5}}, "Si_O_Si_bridges": 40, "oxygens_on_one_Si": 16, "O_O_bonds": 0}, "structure_from_the_learned_potentials": {"cell_angstrom": [10.5, 10.5, 28.0], "elements": "Si Si Si O Si O Si O O O O Si Si Si Si O O Si O Si Si O O Si O Si O O Si O O Si O Si O Si Si O Si Si Si O O O O O O O O Si O O O O Si O O O O O O O O O O O O O O O O O O Hf Hf O O O O O O O O O Hf O O O O O O O O Hf O O O Hf O Hf O O Hf O Hf Hf Hf O O O Hf O O Hf Hf O O Hf O O Hf Hf O O O Hf Hf O O Hf Hf O Hf O O O O Hf Hf O O Hf O O O Ti O Be Be Be O O Ti O O O Be O Be O Be O", "tags": "101111000111011101011101101001101000010001110000010101001001000001010111211112112111222122212111221211221122222222112222112121111211212112121221111111111111111111", "positions_angstrom": [[3.905, 8.619, 12.33], [4.583, 10.281, 6.207], [4.519, 6.263, 10.564], [2.64, 9.146, 11.476], [9.353, 8.256, 12.228], [8.512, 3.971, 10.117], [7.96, 3.932, 8.592], [3.571, 0.845, 5.449], [2.392, 4.998, 7.711], [8.92, 10.194, 16.98], [5.778, 6.869, 9.739], [7.679, 7.564, 14.399], [2.43, 1.911, 5.966], [0.575, 6.205, 13.57], [5.002, 3.093, 10.5], [2.824, 0.645, 9.823], [4.439, 0.126, 7.81], [9.916, 2.214, 15.892], [9.932, 1.533, 7.465], [7.819, 3.399, 11.459], [10.009, 1.581, 11.218], [3.702, 8.619, 13.944], [4.771, 2.489, 8.988], [1.762, 10.109, 10.493], [4.812, 4.686, 10.686], [3.667, 1.329, 8.611], [3.157, 6.437, 9.76], [2.744, 3.464, 5.538], [8.448, 7.494, 6.764], [8.038, 7.474, 12.809], [0.625, 0.404, 11.36], [3.612, 7.319, 6.494], [9.932, 5.042, 13.721], [7.721, 10.218, 6.025], [0.664, 5.128, 5.845], [2.115, 6.365, 8.542], [6.062, 6.389, 8.232], [8.694, 2.119, 12.176], [2.249, 4.91, 6.086], [8.604, 1.15, 8.319], [9.87, 1.815, 5.861], [5.066, 4.024, 14.718], [0.936, 9.206, 9.409], [9.336, 8.26, 10.602], [9.361, 3.34, 5.524], [0.924, 1.578, 5.396], [7.606, 2.42, 8.134], [9.434, 7.773, 8.042], [8.337, 8.736, 5.723], [10.348, 7.97, 9.353], [4.711, 6.505, 7.372], [6.5, 2.659, 10.905], [7.852, 10.403, 7.638], [9.38, 9.633, 13.076], [9.651, 4.77, 6.268], [9.295, 4.494, 7.84], [0.699, 6.579, 9.303], [6.132, 10.405, 5.68], [3.072, 6.178, 5.438], [7.549, 4.539, 12.493], [4.128, 8.732, 5.908], [7.008, 7.414, 7.458], [8.808, 6.131, 5.933], [6.715, 4.896, 8.222], [2.352, 7.602, 7.504], [0.194, 7.37, 12.536], [8.712, 0.802, 5.282], [4.372, 7.125, 11.916], [2.51, 1.845, 7.593], [9.186, 1.141, 9.855], [0.524, 2.912, 14.934], [0.459, 2.882, 11.627], [8.494, 1.51, 22.645], [2.923, 6.862, 18.549], [7.942, 10.258, 18.643], [4.487, 8.404, 19.002], [7.878, 3.489, 14.718], [8.463, 3.26, 20.69], [0.438, 1.046, 16.477], [2.595, 2.642, 13.747], [0.809, 8.496, 22.718], [6.359, 2.872, 17.24], [1.688, 5.108, 18.319], [8.982, 1.3, 14.88], [4.618, 4.998, 21.174], [8.497, 8.502, 22.654], [8.461, 10.249, 20.698], [4.172, 0.805, 14.53], [5.738, 3.251, 20.878], [3.248, 1.502, 22.657], [8.466, 6.76, 20.689], [1.898, 1.04, 18.699], [0.493, 6.754, 20.889], [3.009, 3.392, 18.544], [2.986, 2.737, 16.708], [9.577, 4.937, 19.107], [3.249, 8.493, 22.645], [7.207, 6.751, 22.271], [3.008, 10.202, 16.556], [9.874, 5.006, 21.176], [5.169, 9.688, 12.248], [0.538, 8.826, 16.488], [7.202, 3.255, 22.271], [3.214, 6.731, 20.696], [8.478, 6.784, 18.551], [3.475, 10.331, 18.532], [9.874, 8.501, 21.188], [3.208, 10.255, 20.7], [3.209, 3.242, 20.691], [3.247, 4.989, 22.651], [9.874, 1.503, 21.183], [0.807, 1.504, 22.713], [0.804, 5.004, 22.709], [7.205, 10.253, 22.279], [2.39, 8.557, 15.479], [7.332, 5.208, 17.831], [0.486, 3.253, 20.892], [1.958, 10.249, 22.288], [6.058, 8.499, 22.702], [0.487, 10.251, 20.905], [8.051, 3.324, 18.554], [6.564, 4.362, 15.905], [6.053, 5.002, 22.7], [5.741, 10.362, 17.862], [8.494, 5.01, 22.641], [2.278, 1.387, 15.404], [4.641, 2.519, 13.55], [10.002, 6.46, 17.252], [7.134, 1.578, 19.08], [1.957, 6.745, 22.281], [9.897, 9.924, 15.045], [9.306, 3.12, 17.045], [4.617, 1.503, 21.18], [9.039, 7.986, 15.226], [6.055, 1.508, 22.704], [9.667, 1.112, 19.08], [7.118, 8.259, 18.351], [4.625, 8.497, 21.178], [0.416, 10.183, 18.207], [5.733, 10.252, 20.894], [9.602, 8.656, 19.08], [1.958, 3.249, 22.279], [5.739, 6.748, 20.88], [1.338, 10.211, 14.472], [4.116, 2.436, 11.651], [5.578, 10.152, 13.936], [4.169, 5.003, 18.936], [0.194, 5.332, 18.065], [5.733, 8.844, 18.198], [10.338, 7.406, 16.067], [3.314, 7.278, 16.698], [1.961, 8.754, 18.734], [1.046, 3.592, 13.218], [1.0, 6.949, 14.958], [6.595, 8.775, 14.655], [7.359, 6.032, 14.855], [7.89, 2.032, 14.004], [6.473, 1.307, 13.709], [5.834, 1.575, 18.164], [1.788, 5.238, 13.027], [8.3, 4.811, 13.809], [4.422, 1.73, 18.981]]}, "structure_after_r2SCAN": {"cell_angstrom": [10.5, 10.5, 28.0], "elements": "Si Si Si O Si O Si O O O O Si Si Si Si O O Si O Si Si O O Si O Si O O Si O O Si O Si O Si Si O Si Si Si O O O O O O O O Si O O O O Si O O O O O O O O O O O O O O O O O O Hf Hf O O O O O O O O O Hf O O O O O O O O Hf O O O Hf O Hf O O Hf O Hf Hf Hf O O O Hf O O Hf Hf O O Hf O O Hf Hf O O O Hf Hf O O Hf Hf O Hf O O O O Hf Hf O O Hf O O O Ti O Be Be Be O O Ti O O O Be O Be O Be O", "tags": "101111000111011101011101101001101000010001110000010101001001000001010111211112112111222122212111221211221122222222112222112121111211212112121221111111111111111111", "positions_angstrom": [[3.771, 8.405, 12.356], [4.583, 10.281, 6.207], [4.53, 6.173, 10.544], [2.589, 9.013, 11.439], [9.235, 7.927, 12.235], [8.463, 3.898, 10.14], [7.96, 3.932, 8.592], [3.571, 0.845, 5.449], [2.392, 4.998, 7.711], [8.688, 9.76, 16.972], [5.764, 6.857, 9.741], [7.525, 7.177, 14.375], [2.43, 1.911, 5.966], [0.42, 5.841, 13.593], [5.019, 3.02, 10.517], [2.798, 0.588, 9.807], [4.439, 0.126, 7.81], [9.783, 1.807, 15.875], [9.932, 1.533, 7.465], [7.781, 3.221, 11.449], [9.98, 1.434, 11.21], [3.461, 8.274, 13.936], [4.771, 2.489, 8.988], [1.746, 10.032, 10.482], [4.894, 4.615, 10.657], [3.667, 1.329, 8.611], [3.164, 6.371, 9.752], [2.744, 3.464, 5.538], [8.448, 7.494, 6.764], [7.906, 7.137, 12.785], [0.594, 0.267, 11.395], [3.612, 7.319, 6.494], [9.803, 4.677, 13.766], [7.721, 10.218, 6.025], [0.664, 5.128, 5.845], [2.115, 6.365, 8.542], [6.062, 6.389, 8.232], [8.662, 1.93, 12.166], [2.249, 4.91, 6.086], [8.604, 1.15, 8.319], [9.87, 1.815, 5.861], [4.905, 3.655, 14.763], [0.882, 9.157, 9.407], [9.3, 8.058, 10.621], [9.361, 3.34, 5.524], [0.924, 1.578, 5.396], [7.606, 2.42, 8.134], [9.434, 7.773, 8.042], [8.337, 8.736, 5.723], [10.324, 7.904, 9.366], [4.711, 6.505, 7.372], [6.49, 2.46, 10.866], [7.852, 10.403, 7.638], [9.245, 9.294, 13.09], [9.651, 4.77, 6.268], [9.295, 4.494, 7.84], [0.697, 6.534, 9.297], [6.132, 10.405, 5.68], [3.072, 6.178, 5.438], [7.437, 4.29, 12.53], [4.128, 8.732, 5.908], [7.008, 7.414, 7.458], [8.808, 6.131, 5.933], [6.715, 4.896, 8.222], [2.352, 7.602, 7.504], [0.052, 7.004, 12.554], [8.712, 0.802, 5.282], [4.322, 6.949, 11.932], [2.51, 1.845, 7.593], [9.18, 1.052, 9.838], [0.398, 2.479, 14.908], [0.418, 2.74, 11.586], [8.224, 0.997, 22.631], [2.678, 6.373, 18.53], [7.678, 9.744, 18.614], [4.256, 7.901, 18.998], [7.767, 3.132, 14.72], [8.194, 2.748, 20.677], [0.259, 0.61, 16.472], [2.479, 2.206, 13.714], [0.539, 7.983, 22.705], [6.221, 2.361, 17.182], [1.443, 4.616, 18.285], [8.832, 0.918, 14.866], [4.348, 4.485, 21.161], [8.227, 7.989, 22.641], [8.191, 9.736, 20.685], [4.084, 0.45, 14.586], [5.468, 2.738, 20.865], [2.978, 0.989, 22.643], [8.197, 6.247, 20.675], [1.671, 0.534, 18.706], [0.224, 6.241, 20.876], [2.755, 2.914, 18.539], [2.766, 2.257, 16.715], [9.354, 4.443, 19.094], [2.979, 7.98, 22.631], [6.938, 6.238, 22.257], [2.831, 9.757, 16.55], [9.604, 4.493, 21.162], [5.036, 9.469, 12.338], [0.344, 8.412, 16.501], [6.932, 2.743, 22.257], [2.945, 6.218, 20.683], [8.257, 6.287, 18.536], [3.262, 9.836, 18.518], [9.604, 7.988, 21.174], [2.938, 9.742, 20.686], [2.939, 2.729, 20.677], [2.977, 4.476, 22.637], [9.604, 0.99, 21.169], [0.537, 0.991, 22.699], [0.534, 4.491, 22.695], [6.935, 9.74, 22.265], [2.215, 8.113, 15.488], [7.138, 4.704, 17.819], [0.216, 2.74, 20.879], [1.689, 9.736, 22.274], [5.788, 7.986, 22.689], [0.217, 9.738, 20.891], [7.872, 2.765, 18.532], [6.438, 3.942, 15.925], [5.783, 4.489, 22.686], [5.519, 9.843, 17.841], [8.224, 4.497, 22.628], [2.124, 0.934, 15.368], [4.521, 2.194, 13.566], [9.794, 6.0, 17.234], [6.884, 1.064, 19.073], [1.687, 6.232, 22.268], [9.721, 9.528, 15.058], [9.183, 2.71, 17.037], [4.347, 0.99, 21.167], [8.884, 7.583, 15.204], [5.785, 0.996, 22.69], [9.405, 0.66, 19.065], [6.873, 7.726, 18.298], [4.355, 7.984, 21.164], [0.184, 9.719, 18.214], [5.463, 9.739, 20.88], [9.346, 8.171, 19.062], [1.688, 2.736, 22.266], [5.47, 6.235, 20.866], [1.166, 9.778, 14.476], [4.095, 2.392, 11.658], [5.525, 9.878, 14.001], [3.925, 4.5, 18.94], [-0.056, 4.818, 18.016], [5.492, 8.323, 18.169], [10.149, 6.996, 16.079], [3.133, 6.819, 16.703], [1.728, 8.255, 18.715], [0.982, 3.252, 13.244], [0.825, 6.555, 14.995], [6.453, 8.396, 14.656], [7.209, 5.653, 14.859], [7.792, 1.71, 13.987], [6.372, 1.017, 13.695], [5.615, 1.092, 18.138], [1.679, 4.908, 13.098], [8.177, 4.472, 13.859], [4.2, 1.231, 18.952]]}, "run_times": ["melt and quench of 2 cells with the learned potential PET-MAD, 64 runs (162 atoms): 3,351 to 7,059 s each on 4 vCPUs (AMD EPYC).", "r²SCAN relaxation, 128 runs (162 atoms): 124 to 1,234 s each on 16 vCPUs (AMD EPYC, Intel Xeon).", "HSE06 single point, 4 runs (162 atoms): 381 to 1,154 s each on 16 vCPUs (AMD EPYC, Intel Xeon)."]}